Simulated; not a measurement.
{"formula": "RbCuAu2S2", "space_group": "C2/m", "property": "Mössbauer parameters", "of": {"nucleus": "197Au"}, "method": {"name": "r²SCAN+rVV10", "program": "dft", "known_error": "Those of linear gold(I) were 11 to 38% too small, and those of square-planar gold(III) up to 1.9 mm/s off, most of all where the measured one is near zero."}, "notes": ["Spin–orbit coupling is left out, which can move the gradients at and beside Au. In our tests it moved some heavy elements' by next to nothing, and Bi's in Bi₂Se₃ by over half.", "The remaining notes are on the crystal's structure and ground state.", "r²SCAN+rVV10 puts Cu's and Ag's filled d levels too high, so such a compound's gap is typically 0.6 to 1.1 eV too narrow, and can close."], "structure": {"cell": {"a": 9.322, "b": 6.077, "c": 5.347, "beta": 90.24}, "sites": [["Rb", "2a", 0, 0, 0], ["Cu", "2d", 0, 0.5, 0.5], ["Au", "4f", 0.25, 0.25, 0.5], ["S", "4i", 0.3414, 0, 0.794]], "relaxed_in": "r²SCAN+rVV10", "starting_structure": "a guess, made by putting other elements into another crystal's structure, and relaxing or resizing it with learned potentials"}, "values": {"sites": {"Au": {"isomer_shift_mm_per_s": null, "quadrupole_splitting_mm_per_s": -4.77, "Vzz_1e21_V_per_m2": -45.0, "asymmetry": 0.09, "Vzz_axis": "towards a neighbouring S"}}}, "ground_state": {"method": "r²SCAN+rVV10", "program": "dft", "energy_above_hull_meV_per_atom": 17, "magnetic_order": "none"}, "notes_on_the_results": {"notes": ["The parameters are for atoms at rest. Velocities are for the γ ray of 77.3 keV. The splitting has the sign of eQVzz, for the ground level's tabulated quadrupole moment Q of +547 mb (Stone, IAEA, INDC(NDS)-0833, 2021).", "At Au the isomer shift comes out as +2.00 mm/s.", "By Löwdin's projections in the DFT code, Au's d orbitals hold 9.71 electrons, and dxy + dx²−y² − (dxz + dyz)/2 − dz² is +0.23, with z along the axis of Vzz. These counts move charge from anions to cations, so they compare only between sites with like neighbours, and to about 0.03 electron. A positive imbalance makes Vzz more positive, but uneven p orbitals, which aren't counted, often outweigh it.", "The isomer shift is against a source in Pt, from the density at the nucleus by a straight line that is fitted to the measured shifts of 12 sites. It misses those by nearly a fifth of their range, so the shift isn't given as a value."]}, "run_times": {"this_property": ["r²SCAN+rVV10 single point with electric field gradients (6 atoms, 240 k-points): 18 s on 4 vCPUs (Intel Xeon).", "r²SCAN+rVV10 single point (6 atoms, 240 k-points): 39 s on 4 vCPUs (Intel Xeon).", "Together these used 3.8 vCPU-minutes."]}}